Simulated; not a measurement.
{"formula": "Y3ONS2", "space_group": "C2/m", "property": "point defect", "of": {"defect": "C on N's site"}, "method": {"name": "HSE06 supercell at one k-point, with the atoms held where r²SCAN left them after a search in PBEsol, and corrected for its size", "program": "VASP 6.6.1, with our DFT code for the band gap and the permittivities, and pydefect 0.10.1 for the correction"}, "notes": ["Charges from +3 to −1 were calculated, in a supercell of 56 atoms whose images lie 9.5 Å apart. There, at one mean-value k-point, away from Γ, VASP relaxed 20 defect structures with PBEsol, and then, with r²SCAN, the best at each charge that the defect held. A relaxation stops, often at its first step in the second functional, once it is predicted to gain under 4 meV more in the first or 8 meV in the second, and that gain is counted. One that runs out of steps may have up to 50 meV left. The size correction (after Kumagai and Oba) uses a static permittivity of 12.4 to 14.9 by axis.", "VASP then ran HSE06 on six of the defect's structures and on the perfect cell, with the atoms held. Those are the states that were stable in r²SCAN or might become so, and the hybrid hasn't tested any other charge. The valence-band top is the perfect cell's highest level, moved by r²SCAN's step from its k-point to the true top, and the gap of 3.2 eV is HSE06's by our DFT code.", "Each charge's spin was chosen at a k-point that splits degenerate levels, and in PBEsol unless another came close there, so a higher one may be the true one. Only the nearest neighbours are listed, so longer bonds may be left out.", "The remaining notes are on the crystal's structure and ground state.", "The gap in r²SCAN is typically 20 to 30% too narrow, by our tests."], "caution": "Some of these results are doubtful; see the notes after them.", "values": {"host_band_gap_eV": 3.24, "stable_charges": [3, 2, 1, 0, -1], "transition_levels": [{"charges": "+3/+2", "above_valence_band_eV": 0.36, "below_conduction_band_eV": 2.88}, {"charges": "+2/+1", "above_valence_band_eV": 0.89, "below_conduction_band_eV": 2.35}, {"charges": "+1/0", "above_valence_band_eV": 1.16, "below_conduction_band_eV": 2.07}, {"charges": "0/-1", "above_valence_band_eV": 1.85, "below_conduction_band_eV": 1.38}]}, "structure": {"cell": {"a": 15.134, "b": 3.825, "c": 9.522, "beta": 99.54}, "sites": [["Y", "4i", 0.0524, 0, 0.2625], ["Y", "4i", 0.1967, 0, 0.672], ["Y", "4i", 0.3895, 0, 0.0555], ["O", "4i", 0.4599, 0, 0.8613], ["N", "4i", 0.0951, 0, 0.8055], ["S", "4i", 0.2152, 0, 0.1519], ["S", "4i", 0.3648, 0, 0.5302]], "relaxed_in": "r²SCAN", "starting_structure": "a calculated one, made by putting other elements into a structure from the Materials Project or the Crystallography Open Database and relaxing it with the learned potential PET-OMat"}, "ground_state": {"method": "r²SCAN", "program": "our DFT code", "energy_above_hull_meV_per_atom": 7, "magnetic_order": "none"}, "notes_on_the_results": {"notes": ["As the Fermi level rises through the gap, the defect's charge goes from +3 to +2, then +1, then 0, then −1. (+3/+2) lies 0.36 eV above the valence-band top and 2.88 eV below the conduction-band bottom. (+2/+1) lies 0.89 eV above the valence-band top and 2.35 eV below the conduction-band bottom. (+1/0) lies 1.16 eV above the valence-band top and 2.07 eV below the conduction-band bottom. (0/−1) lies 1.85 eV above the valence-band top and 1.38 eV below the conduction-band bottom.", "Counting from the valence-band top, the study from r²SCAN's energies, in the same gap, has (+3/+2) at 0.37 eV; (+2/+1) at 0.71 eV; (+1/0) at 1.14 eV; (0/−1) at 1.86 eV.", "At a charge of −1, it has 4 Y at 2.17 to 2.31 Å, where N had 4 Y at 2.15 to 2.32 Å. At a charge of 0, with one unpaired electron and 78% of the atoms' spin on one C and one Y, it has 4 Y at 2.26 to 2.40 Å, where N had 4 Y at 2.15 to 2.32 Å. At a charge of +1, with two unpaired electrons and 59% of the atoms' spin on one C, it has 4 Y at 2.37 to 2.48 Å, where N had 4 Y at 2.15 to 2.32 Å. At a charge of +2, with one unpaired electron and 65% of the atoms' spin on one C, it has 1 S at 1.84 Å and 1 Y at 2.42 Å, where N had 4 Y at 2.15 to 2.32 Å (of which 3 Y are now 2.37 to 2.83 Å away), and lies 0.8 Å off the site, and one S atom has moved 0.8 Å towards the defect's site. At a charge of +3, with two unpaired electrons and 57% of the atoms' spin on one C, it has 1 S at 1.75 Å and 1 Y at 2.42 Å, where N had 4 Y at 2.15 to 2.32 Å (of which 3 Y are now 2.38 to 3.55 Å away), and lies 1.2 Å off the site.", "In r²SCAN another spin lay about as low at a charge of +3. The hybrid wasn't run with that spin, so such a charge may be more stable than it seems here.", "HSE06 often makes so wide a gap too narrow, by a few tenths of an eV or, in the widest, by over 2 eV, so levels may lie further from one edge or both than is given, and one just inside the true gap may be missed."], "on_the_method": {"known_error": "Only two deep acceptors' levels were checked, which were 0.06 and 0.13 eV deeper than measured."}}, "run_times": {"this_property": ["Our DFT code, r²SCAN single point (14 atoms, 36 k-points): 8 s on 4 vCPUs (AMD EPYC).", "Our DFT code, HSE06 single point with band energies (14 atoms, 36 k-points, bands at 3 k-points): 80 s on 16 vCPUs (AMD EPYC).", "Our DFT code, r²SCAN single point with band energies (14 atoms, 81 k-points, bands at 4 k-points): 13 s on 4 vCPUs (AMD EPYC).", "Our DFT code, r²SCAN DFPT Γ-point phonons, permittivity and Born charges with their ground state (14 atoms, 60 k-points, further k-points of its own for the field's response): 60 s on 16 vCPUs (AMD EPYC).", "pydefect, finite-size charge corrections, 32 runs: 2 to 4 s each on 4 vCPUs, summing to 78 s.", "Its runs, timed or not, include those on the perfect crystal, and the semilocal search for the defect's structures."]}}